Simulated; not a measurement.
{"formula": "Rb5H4Cl", "space_group": "Immm", "property": "electric field gradients and quadrupole couplings", "method": {"name": "r²SCAN+rVV10", "program": "dft", "known_error": "In our tests on 74 crystals, 83 quadrupole couplings of various elements lay typically 10% from the measured ones, and within 25% four times in five, though small ones can be far off."}, "notes": ["The gradients are for atoms at rest. Vzz is the tensor's principal value of largest size. A coupling is the size of eQVzz/h, for the isotope's tabulated quadrupole moment Q (Stone, IAEA, INDC(NDS)-0833, 2021). A site's number counts its element's sites in the structure's order.", "Our tests had no ²H.", "The remaining notes are on the crystal's structure and ground state.", "The gap in r²SCAN+rVV10 is typically 20 to 30% too narrow, by our tests."], "values": {"sites": {"Rb1": {"Vzz_1e21_V_per_m2": -3.19, "asymmetry": 0.06, "isotope": "87Rb", "quadrupole_coupling_size_MHz": 10.3, "highest_NQR_line_MHz": 5.16}, "Rb2": {"Vzz_1e21_V_per_m2": 1.9, "asymmetry": 0.59, "isotope": "87Rb", "quadrupole_coupling_size_MHz": 6.12, "highest_NQR_line_MHz": 3.23}, "Rb3": {"Vzz_1e21_V_per_m2": 1.65, "asymmetry": 0.45, "isotope": "87Rb", "quadrupole_coupling_size_MHz": 5.33, "highest_NQR_line_MHz": 2.75}, "H1": {"Vzz_1e21_V_per_m2": -0.016, "asymmetry": 0.11, "isotope": "2H", "quadrupole_coupling_size_MHz": 0.0011, "highest_NQR_line_MHz": 0.0008}, "H2": {"Vzz_1e21_V_per_m2": -0.03, "asymmetry": 0.48, "isotope": "2H", "quadrupole_coupling_size_MHz": 0.002, "highest_NQR_line_MHz": 0.0018}, "Cl": {"Vzz_1e21_V_per_m2": 0.89, "asymmetry": 0.78, "Vzz_axis": "along c", "isotope": "35Cl", "quadrupole_coupling_size_MHz": 1.75, "highest_NQR_line_MHz": 0.96}}}, "structure": {"cell": {"a": 4.288, "b": 6.205, "c": 21.562}, "sites": [["Rb", "2a", 0, 0, 0], ["Rb", "4i", 0, 0, 0.1986], ["Rb", "4i", 0, 0, 0.3886], ["H", "4j", 0.5, 0, 0.1028], ["H", "4j", 0.5, 0, 0.2952], ["Cl", "2d", 0.5, 0, 0.5]], "relaxed_in": "r²SCAN+rVV10", "starting_structure": "a calculated one from the Alexandria database"}, "ground_state": {"method": "r²SCAN+rVV10", "program": "dft", "energy_above_hull_meV_per_atom": 14, "magnetic_order": "none"}, "notes_on_the_results": {"notes": ["By Löwdin's projections, Cl's p orbital along the axis of Vzz holds 1.94 electrons, and the two across it 1.94 each on average. These counts move charge from anions to cations, so they compare only between sites with like neighbours, and to about 0.03 electron. In our tests an imbalance of under 0.2 electron followed the gradient poorly."]}, "run_times": {"this_property": ["r²SCAN+rVV10 single point with electric field gradients (10 atoms, 200 k-points): 19 s on 4 vCPUs (Intel Xeon).", "r²SCAN+rVV10 single point (10 atoms, 200 k-points): 27 s on 4 vCPUs (Intel Xeon).", "Together these used 3.1 vCPU-minutes."]}}